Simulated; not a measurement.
{"formula": "ZrNi2Ge2", "space_group": "P4/nmm", "property": "plasma frequency and Fermi velocity", "method": {"name": "r²SCAN", "program": "The DFT code and BoltzTraP2 26.3.1", "known_error": "In our tests on 28 metals, its plasma frequencies missed the measured ones by 13% in the median and were mostly too high, most of all in the magnets Fe and FeSn, at 1.7 and 2.6 times the measured."}, "notes": ["BoltzTraP2 interpolated the bands from 355 irreducible k-points. The sums over the Fermi surface are at 300 K, without spin–orbit coupling. The plasma frequency is Drude's, unscreened. All electrons are taken to have one mean free path λ, which isn't calculated. Correlations that make electrons heavier are left out."], "caution": "The crystal's structure or ground state is in some doubt; see the notes after the results.", "structure": {"origin_choice": 2, "cell": {"a": 3.833, "c": 9.93}, "sites": [["Zr", "2c", 0.25, 0.25, 0.2388], ["Ni", "2a", 0.75, 0.25, 0], ["Ni", "2c", 0.25, 0.25, 0.6366], ["Ge", "2b", 0.75, 0.25, 0.5], ["Ge", "2c", 0.25, 0.25, 0.8647]], "relaxed_in": "r²SCAN", "starting_structure": "a calculated one from the Alexandria database"}, "values": {"plasma_frequency_eV": 3.9, "rms_fermi_velocity_1e5_m_per_s": 4.67, "resistivity_times_mean_free_path_1e-16_ohm_m2": 16.1, "lowest_plasma_frequency_eV": 3.64, "highest_plasma_frequency_eV": 4.02, "resistivity_times_mean_free_path_along_best_axis_1e-16_ohm_m2": 14.4, "resistivity_times_mean_free_path_along_worst_axis_1e-16_ohm_m2": 21.4}, "ground_state": {"method": "r²SCAN", "program": "dft", "energy_above_hull_meV_per_atom": 59, "magnetic_order": "none"}, "notes_on_the_results": {"notes": ["The plasma frequency is 4.02 eV in the ab plane and 3.64 along c, with a root mean square of 3.90. On their own k-mesh, these sums have 0.39 states per eV and atom at the Fermi level.", "The resistivity times λ is 14.4 × 10⁻¹⁶ Ω m² in the ab plane and 21.4 along c, with a harmonic mean of 16.1.", "The remaining notes are on the crystal's structure and ground state.", "Another structure of this formula, one built by analogy with a form of ZrNi₂Si₂, in space group I4/mmm, lies 10 meV per atom below the crystal."]}, "run_times": {"this_property": ["r²SCAN single point with band energies (10 atoms, 300 k-points, bands at 60 k-points): 28 s on 4 vCPUs (Intel Xeon).", "r²SCAN single point with band energies, 4 runs (10 atoms, 300 k-points): from 6 s (bands at 355 k-points) to 18 s (bands at 320 k-points) on 16 vCPUs, summing to 49 s.", "BoltzTraP2, band interpolation and Boltzmann transport, 3 runs (10 atoms, 6 bands): from 3 s (60 irreducible k-points) to 4 s (355 irreducible k-points) on 4 vCPUs (AMD EPYC), summing to 10 s.", "Together these used 16 vCPU-minutes."]}}